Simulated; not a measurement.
{"formula": "Ru2GaAs", "space_group": "P4/mmm", "property": "band gap", "method": {"name": "HSE06, without phonons or spin–orbit coupling", "program": "dft", "known_error": "In our tests HSE06 closed several narrow gaps, of up to 0.3 eV, and an optical one of 0.75 eV. A zero can also be false where the real crystal has a lower symmetry."}, "values": {"band_gap_eV": 0.0}, "structure": {"cell": {"a": 3.01, "c": 6.052}, "sites": [["Ru", "2g", 0, 0, 0.2558], ["Ga", "1c", 0.5, 0.5, 0], ["As", "1d", 0.5, 0.5, 0.5]], "relaxed_in": "r²SCAN", "starting_structure": "a calculated one from the Alexandria database"}, "ground_state": {"method": "r²SCAN", "program": "dft", "energy_above_hull_meV_per_atom": 98, "band_gap_eV": 0.0, "magnetic_order": "none"}, "run_times": {"this_property": ["HSE06 single point with band energies (4 atoms, 405 k-points, bands at 12 k-points): 12 s on 16 vCPUs (AMD EPYC)."]}}